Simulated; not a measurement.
{"series": "Zn(C2H5)F* → Zn(C2H5)* + F*, on the clean faces of conductors", "what_changes": "the face", "about": "These values are gathered from the members' own records, and the series may have further members that aren't given here. A pair of members is compared in the methods that have both. The methods disagree on it if two put it in opposite orders, each by more than any stated margin, and it's otherwise too close to tell if one is within that margin. Signs are counted likewise. A percentage is null where the mean size is within the margin. Agreement between methods doesn't show that they're right.", "quantities": [{"quantity": "the reaction's energy, in eV", "methods_and_checks": ["Plane-wave PAW DFT. rev-vdW-DF2 made the structures and vibrations, from starts that learned potentials proposed, and r²SCAN+rVV10, optB88-vdW and RPBE are single points on those structures. optB88-vdW is close kin to rev-vdW-DF2, so their agreement shows little, and RPBE has no dispersion, so it binds large fragments too weakly. A star marks what is adsorbed. Each fragment is alone in its cell on a clean face, where a film that grows is crowded and rough. Energies are electronic, with no zero-point energy unless they say so. Against 9 binding energies of H, O and small molecules on Ru, Rh and Ir, derived from measurements, the mean absolute error was 0.33 eV (29% of the mean size) in rev-vdW-DF2, 0.49 (43%) in r²SCAN+rVV10, 0.33 (29%) in optB88-vdW and 0.29 (25%) in RPBE. In rev-vdW-DF2, all of them were too strong. RPBE's error is mostly that of NH₃ and two alkanes, which it binds too weakly or not at all. In rev-vdW-DF2, 7 differences between them of over 0.2 eV (0.61 on average) were 25% off, and 100% had the right sign. So rev-vdW-DF2 missed our pass mark (0.2 eV and 25%, with differences under 50% off and 85% right in sign). Trends between faces are barely tested. No measured case had a halogen, a precursor or a large ligand, or was on Mo or a compound. In all 26 whole reactions that were checked against tabulated enthalpies (of metal halides, carbonyls and RuO₄), all four methods put the way from the gaseous precursor to the film too far uphill, by a mean 1.6 to 1.9 eV a molecule (47% to 57% of the mean size). Their spread doesn't show this error, and how it's shared among the steps is unknown."], "members": [{"member": "Ir(111)", "rev-vdW-DF2": 0.19, "r²SCAN+rVV10": 0.27, "optB88-vdW": 0.21, "RPBE": 0.05}, {"member": "Mo(110)", "rev-vdW-DF2": -0.42, "r²SCAN+rVV10": -0.39, "optB88-vdW": -0.48, "RPBE": -0.9}, {"member": "Pt(111)", "rev-vdW-DF2": 0.32, "r²SCAN+rVV10": 0.36, "optB88-vdW": 0.36, "RPBE": 0.16}, {"member": "Rh(111)", "rev-vdW-DF2": 0.15, "r²SCAN+rVV10": 0.18, "optB88-vdW": 0.18, "RPBE": 0.03}, {"member": "Ru(0001)", "rev-vdW-DF2": -0.06, "r²SCAN+rVV10": 0.0, "optB88-vdW": -0.04, "RPBE": -0.21}, {"member": "W(110)", "rev-vdW-DF2": -0.17, "r²SCAN+rVV10": -0.2, "optB88-vdW": -0.15, "RPBE": -0.1}], "agreement": {"margin": 0.05, "all methods but RPBE": {"on_each_member's_sign": {"agree": 5, "disagree": 0, "too_close_to_tell": 1}, "on_each_pair's_order": {"agree": 14, "disagree": 0, "too_close_to_tell": 1}}, "all methods": {"on_each_member's_sign": {"agree": 3, "disagree": 0, "too_close_to_tell": 3}, "on_each_pair's_order": {"agree": 13, "disagree": 1, "too_close_to_tell": 1}}, "r²SCAN+rVV10 against rev-vdW-DF2": {"on_each_member's_sign": {"agree": 5, "disagree": 0, "too_close_to_tell": 1}, "on_each_pair's_order": {"agree": 14, "disagree": 0, "too_close_to_tell": 1}, "mean_difference": 0.035, "mean_absolute_difference_as_percent_of_the_mean_size": 20.6, "mean_absolute_difference_in_changes_between_members_as_percent_of_their_mean_size": 13.0}, "optB88-vdW against rev-vdW-DF2": {"on_each_member's_sign": {"agree": 5, "disagree": 0, "too_close_to_tell": 1}, "on_each_pair's_order": {"agree": 14, "disagree": 0, "too_close_to_tell": 1}, "mean_difference": 0.0117, "mean_absolute_difference_as_percent_of_the_mean_size": 14.5, "mean_absolute_difference_in_changes_between_members_as_percent_of_their_mean_size": 10.6}, "RPBE against rev-vdW-DF2": {"on_each_member's_sign": {"agree": 4, "disagree": 0, "too_close_to_tell": 2}, "on_each_pair's_order": {"agree": 13, "disagree": 1, "too_close_to_tell": 1}, "mean_difference": -0.163, "mean_absolute_difference_as_percent_of_the_mean_size": 85.5, "mean_absolute_difference_in_changes_between_members_as_percent_of_their_mean_size": 57.7}}}, {"quantity": "the barrier, as the rise from the reactants to the highest of them, the top and the products, in eV", "methods_and_checks": ["Plane-wave PAW DFT. rev-vdW-DF2 made the structures and vibrations, from starts that learned potentials proposed, and r²SCAN+rVV10, optB88-vdW and RPBE are single points on those structures. optB88-vdW is close kin to rev-vdW-DF2, so their agreement shows little, and RPBE has no dispersion, so it binds large fragments too weakly. A star marks what is adsorbed. Each fragment is alone in its cell on a clean face, where a film that grows is crowded and rough. Energies are electronic, with no zero-point energy unless they say so. Against 15 barriers of small molecules on Ru, Rh, Ir and NiAl, derived from measurements (three are those of functionals that match molecular beams, one of them RPBE), the mean absolute error was 0.41 eV (46% of the mean size) in rev-vdW-DF2, 0.50 (55%) in r²SCAN+rVV10, 0.35 (39%) in optB88-vdW and 0.16 (18%) in RPBE. On average rev-vdW-DF2 put the 7 from the gas 0.56 eV (77%) too low, the 5 splittings on the surface 0.29 eV (31%) too low and the 3 recombinations 0.28 eV (22%) too high. In rev-vdW-DF2, 29 differences between them of over 0.2 eV (0.87 on average) were 58% off, and 86% had the right sign. So rev-vdW-DF2 missed our pass mark (0.2 eV and 25%, with differences under 50% off and 85% right in sign). RPBE met it. Trends between faces are barely tested. No measured case had a halogen, a precursor or a large ligand, or was on Mo or a silicide. In all 26 whole reactions that were checked against tabulated enthalpies (of metal halides, carbonyls and RuO₄), all four methods put the way from the gaseous precursor to the film too far uphill, by a mean 1.6 to 1.9 eV a molecule (47% to 57% of the mean size). Their spread doesn't show this error, and how it's shared among the steps is unknown."], "members": [{"member": "Ir(111)", "note": "In DFT a rough band between a minimum of the reactants and one of the products showed no saddle above both, so the top is the highest minimum on it.", "rev-vdW-DF2": 0.19, "r²SCAN+rVV10": 0.27, "optB88-vdW": 0.21, "RPBE": 0.05}, {"member": "Mo(110)", "note": "On the lowest proposed path DFT found no saddle, and its start relaxed straight to the products.", "rev-vdW-DF2": 0.0, "r²SCAN+rVV10": 0.0, "optB88-vdW": 0.0, "RPBE": 0.0}, {"member": "Pt(111)", "rev-vdW-DF2": 0.33, "r²SCAN+rVV10": 0.41, "optB88-vdW": 0.36, "RPBE": 0.17}, {"member": "Rh(111)", "rev-vdW-DF2": 0.23, "r²SCAN+rVV10": 0.27, "optB88-vdW": 0.24, "RPBE": 0.14}, {"member": "Ru(0001)", "rev-vdW-DF2": 0.1, "r²SCAN+rVV10": 0.15, "optB88-vdW": 0.1, "RPBE": 0.0}, {"member": "W(110)", "note": "On the lowest proposed path DFT found no saddle, and its start relaxed straight to the products. ", "rev-vdW-DF2": 0.0, "r²SCAN+rVV10": 0.0, "optB88-vdW": 0.0, "RPBE": 0.01}], "agreement": {"margin": 0.05, "all methods but RPBE": {"on_each_member's_sign": {"agree": 4, "disagree": 0, "too_close_to_tell": 2}, "on_each_pair's_order": {"agree": 13, "disagree": 0, "too_close_to_tell": 2}}, "all methods": {"on_each_member's_sign": {"agree": 2, "disagree": 0, "too_close_to_tell": 4}, "on_each_pair's_order": {"agree": 7, "disagree": 0, "too_close_to_tell": 8}}, "r²SCAN+rVV10 against rev-vdW-DF2": {"on_each_member's_sign": {"agree": 4, "disagree": 0, "too_close_to_tell": 2}, "on_each_pair's_order": {"agree": 13, "disagree": 0, "too_close_to_tell": 2}, "mean_difference": 0.0417, "mean_absolute_difference_as_percent_of_the_mean_size": 29.4, "mean_absolute_difference_in_changes_between_members_as_percent_of_their_mean_size": 26.7}, "optB88-vdW against rev-vdW-DF2": {"on_each_member's_sign": {"agree": 4, "disagree": 0, "too_close_to_tell": 2}, "on_each_pair's_order": {"agree": 13, "disagree": 0, "too_close_to_tell": 2}, "mean_difference": 0.01, "mean_absolute_difference_as_percent_of_the_mean_size": 7.1, "mean_absolute_difference_in_changes_between_members_as_percent_of_their_mean_size": 9.1}, "RPBE against rev-vdW-DF2": {"on_each_member's_sign": {"agree": 2, "disagree": 0, "too_close_to_tell": 4}, "on_each_pair's_order": {"agree": 7, "disagree": 0, "too_close_to_tell": 8}, "mean_difference": -0.08, "mean_absolute_difference_as_percent_of_the_mean_size": 58.8, "mean_absolute_difference_in_changes_between_members_as_percent_of_their_mean_size": 52.7}}}]}